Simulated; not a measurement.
{"formula": "FePt2", "space_group": "Cmcm", "property": "surface energy and work function", "of": {"face": "(0 0 1)", "termination": "FePt2, with FePt2 at 1.96 Å beneath it as cut"}, "method": {"name": "r²SCAN on a slab", "program": "dft", "known_error": "In our r²SCAN tests on four faces of Fe and Ni, work functions were 0.25 to 1.0 eV too low, and Fe's mean surface energy matched measurement; other magnets' are untested."}, "notes": ["The slab was started in the crystal's magnetic order, and no other was tried at the face.", "The surface stress is rough: in our test on one face of a metal, it went from 0.8 to 1.9 N/m with the mesh and the thickness.", "The moments are sizes, for each element's outermost atoms, however deep those lie. Each is within a sphere whose radius is about 0.4 of its atom's shortest bond, so a change in that bond at the face changes the value by that alone.", "The cut breaks 27.2 Fe–Pt (2.74 to 2.77 Å), 22.6 Pt–Pt (2.68 to 2.76 Å) and 4.5 Fe–Fe (2.79 Å) bonds per nm², for the two new faces together.", "The slab is bare and stoichiometric. A learned potential (PET-OMat) chose its cut and starting positions, from which r²SCAN relaxed it. A reconstruction may have been missed, and no other thickness was tried.", "The values leave out spin–orbit coupling.", "The remaining notes are on the crystal's structure and ground state.", "r²SCAN puts the magnetic metals Cr, Fe and Co too low in energy beside many of their compounds, so one that has been made can seem unstable, most of all where that element is among its competing phases.", "r²SCAN can give a metal moments that are too large, or that the real one lacks, and can choose the wrong order."], "caution": "The crystal's structure or ground state is in some doubt; see the notes after the results.", "values": {"surface_energy_J_per_m2": 2.18, "work_function_eV": 5.06, "tensile_surface_stress_averaged_over_directions_N_per_m": 2.3, "outer_atoms_move_out_from_slab_middle_A": {"Fe": -0.1, "Pt": -0.04}, "moment_within_spheres_of_topmost_atoms_μB": {"Fe": 3.43, "Pt": 0.35}, "their_moment_within_spheres_in_the_crystal_μB": {"Fe": 3.38, "Pt": 0.35}}, "structure": {"cell": {"a": 3.81, "b": 11.589, "c": 3.928}, "sites": [["Fe", "4c", 0, 0.0856, 0.25], ["Pt", "4c", 0, 0.4216, 0.25], ["Pt", "4c", 0, 0.746, 0.25]], "relaxed_in": "r²SCAN", "starting_structure": "a calculated one from the Alexandria database", "slab": {"atoms": 18, "thickness_A": 11.8, "surface_cell": {"a": 3.81, "b": 6.1, "gamma": 108.2}}}, "ground_state": {"method": "r²SCAN", "program": "dft", "energy_above_hull_meV_per_atom": 16, "magnetic_order": "ferromagnetic"}, "notes_on_the_results": {"notes": ["The remaining notes are on the crystal's structure and ground state.", "Another structure of this formula, one from Alexandria in space group I4/mmm, lies 13 meV per atom below the crystal."]}, "run_times": {"this_property": ["The learned potential PET-OMat, first guess at the structure, which DFT may not use (6 atoms): 10 s on 4 vCPUs (AMD EPYC).", "The learned potential PET-OMat, screening and relaxations of candidate slabs, 3 runs (at most 96 atoms): from 28 s (1 face) to 2.8 min (14 faces) on 16 vCPUs (AMD EPYC), summing to 3.8 min.", "r²SCAN relaxation in a fixed cell, 3 runs (spin-polarised, cell with vacuum, 5 steps): from 46 s (18 atoms, 60 k-points) to 74 s (12 atoms, 100 k-points) on 16 vCPUs, summing to 3.0 min.", "r²SCAN single point, 6 runs (spin-polarised): from 22 s (6 atoms, 2,295 k-points) to 1.7 min (6 atoms, 2,400 k-points) on 16 vCPUs, summing to 5.5 min.", "Together these used 3.3 vCPU-hours.", "These runs were for 3 cuts of its faces together."]}}